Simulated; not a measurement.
{"formula": "Ba2GdBiO6", "space_group": "C2/m", "property": "Mössbauer parameters", "of": {"nucleus": "155Gd"}, "method": {"name": "r²SCAN", "program": "dft", "known_error": "In our tests its isomer shifts missed 17 measured ones by 0.02 mm/s on average, of a range of 0.7."}, "notes": ["The parameters are for atoms at rest. Velocities are for the γ ray of 86.5 keV. The coupling is eQVzz, for the ground level's tabulated quadrupole moment Q of +1270 mb (Stone, IAEA, INDC(NDS)-0833, 2021).", "The isomer shift is against a source in SmPd₃, from the density at the nucleus by a straight line that is fitted to the measured shifts of 17 sites. Thirteen of those sites are in closely related silicides, and none is in an oxide. In our tests on three metals, Vzz was 0.4 to 1.6 times the measured one.", "Spin–orbit coupling is left out, which can move the gradients at and beside Gd and Bi. In our tests it moved some heavy elements' by next to nothing, and Bi's in Bi₂Se₃ by over half.", "The gradients are those of the magnetic state, whose order, uneven filling of the orbitals or slight distortion can give a site a gradient or an asymmetry that the structure's symmetry forbids.", "Where the asymmetry is near 1, the signs and Vzz's axis say little.", "The remaining notes are on the crystal's structure and ground state.", "The gap in r²SCAN is typically 20 to 30% too narrow, by our tests.", "r²SCAN can choose the wrong magnetic order, or give one to a crystal that really has none."], "caution": "The crystal's structure or ground state is in some doubt; see the notes after the results.", "values": {"sites": {"Gd": {"isomer_shift_mm_per_s": 0.46, "quadrupole_coupling_mm_per_s": -0.98, "Vzz_1e21_V_per_m2": -2.22, "asymmetry": 0.84, "Vzz_axis": "at 46° to its shortest bond (to O)"}}}, "structure": {"cell": {"a": 10.566, "b": 6.105, "c": 6.147, "beta": 125.36}, "sites": [["Ba", "4i", 0.249, 0, 0.7449], ["Gd", "2a", 0, 0, 0], ["Bi", "2d", 0, 0.5, 0.5], ["O", "4i", 0.2597, 0, 0.1996], ["O", "8j", 0.0322, 0.2578, 0.2926]], "relaxed_in": "r²SCAN", "starting_structure": "a guess, made by putting other elements into another crystal's structure, and relaxing or resizing it with learned potentials"}, "ground_state": {"method": "r²SCAN", "program": "dft", "energy_above_hull_meV_per_atom": 0, "magnetic_order": "antiferromagnetic", "kind_of_order_is_decided_in_this_method": false}, "notes_on_the_results": {"notes": ["No hyperfine field is given, since in our tests at Eu and Gd its contact part was 3 to 8 times the whole measured field.", "The remaining notes are on the crystal's structure and ground state.", "The magnetic order is undecided, since the lowest states are too close to rank with confidence.", "The gap depends on the order: in r²SCAN and on the same k-points, another state, with a net moment of 7.0 μB per formula unit, has a gap that is 0.24 eV narrower."]}, "run_times": {"this_property": ["r²SCAN single point with electric field gradients (20 atoms, 108 k-points, spin-polarised): 85 s on 16 vCPUs (Intel Xeon)."]}}